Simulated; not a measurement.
{"formula": "Cr4Rh3Pt", "space_group": "Pmma", "property": "electric field gradients and quadrupole couplings", "method": {"name": "r²SCAN", "program": "dft", "known_error": "These runs use the DFT code's usual PAW data, as the ground state did."}, "notes": ["The gradients are for atoms at rest. Vzz is the tensor's principal value of largest size. A coupling is the size of eQVzz/h, for the isotope's tabulated quadrupole moment Q (Stone, IAEA, INDC(NDS)-0833, 2021). A site's number counts its element's sites in the structure's order.", "Spin–orbit coupling is left out, which can move the gradients at and beside Pt. In our tests it moved some heavy elements' by next to nothing, and Bi's in Bi₂Se₃ by over half.", "We haven't compared a gradient at Pt with measurement, so the known error doesn't cover it.", "The gradients are those of the magnetic state, whose order, uneven filling of the orbitals or slight distortion can give a site a gradient or an asymmetry that the structure's symmetry forbids. Where it makes a site's atoms differ, the largest is given. An NQR line leaves out the hyperfine field of that order, which would split it.", "The remaining notes are on the crystal's structure and ground state.", "r²SCAN can give a metal moments that are too large, or that the real one lacks, and can choose the wrong order.", "r²SCAN's large moments on Cr made several metals' volumes over 5% too large in our tests."], "caution": "Some of these results are doubtful; see the notes after them.", "structure": {"cell": {"a": 8.714, "b": 5.463, "c": 4.635}, "sites": [["Cr", "4g", 0, 0.2484, 0], ["Cr", "4k", 0.25, 0.2468, 0.3495], ["Rh", "2c", 0, 0, 0.5], ["Rh", "2e", 0.25, 0, 0.8542], ["Rh", "2f", 0.25, 0.5, 0.8557], ["Pt", "2d", 0, 0.5, 0.5]], "relaxed_in": "r²SCAN", "starting_structure": "a calculated one from the Alexandria database"}, "values": {"sites": {"Cr1": {"Vzz_1e21_V_per_m2": -1.56, "asymmetry": 0.55, "isotope": "53Cr", "quadrupole_coupling_size_MHz": 5.67, "highest_NQR_line_MHz": 2.98}, "Cr2": {"Vzz_1e21_V_per_m2": -0.22, "asymmetry": 0.89, "isotope": "53Cr", "quadrupole_coupling_size_MHz": 0.782, "highest_NQR_line_MHz": 0.44}, "Rh1": {"Vzz_1e21_V_per_m2": 4.37, "asymmetry": 0.82}, "Rh2": {"Vzz_1e21_V_per_m2": 2.17, "asymmetry": 0.56}, "Rh3": {"Vzz_1e21_V_per_m2": 1.51, "asymmetry": 0.86}, "Pt": {"Vzz_1e21_V_per_m2": 10.0, "asymmetry": 0.93, "Vzz_axis": "at 31° to its shortest bond (to Cr)"}}}, "ground_state": {"method": "r²SCAN", "program": "dft", "energy_above_hull_meV_per_atom": null, "magnetic_order": "antiferromagnetic"}, "notes_on_the_results": {"notes": ["By Löwdin's projections in the DFT code, Pt's d orbitals hold 8.92 electrons, and dxy + dx²−y² − (dxz + dyz)/2 − dz² is 0.00, with z along the axis of Vzz. These counts move charge from anions to cations, so they compare only between sites with like neighbours, and to about 0.03 electron. A positive imbalance makes Vzz more positive, but uneven p orbitals, which aren't counted, often outweigh it.", "The gradient at Pt is what is left of large parts that cancel.", "At Cr1, Cr2, Rh1, Rh2 and Rh3, a coarser mesh of k-points may change the gradient by up to a quarter, or by 0.04 × 10²¹ V/m² where it is small.", "Where the asymmetry is near 1, Vzz's sign and axis say little.", "The remaining notes are on the crystal's structure and ground state.", "We don't give the energy above the hull, which is in doubt."]}, "run_times": {"this_property": ["r²SCAN single point with electric field gradients (32 atoms, 224 k-points, spin-polarised): 2.0 min on 16 vCPUs (Intel Xeon).", "r²SCAN single point with electric field gradients on a coarser k-mesh as a check (32 atoms, 128 k-points, spin-polarised): 3.0 min on 16 vCPUs (Intel Xeon).", "r²SCAN single point (32 atoms, 224 k-points, spin-polarised): 2.0 min on 16 vCPUs (Intel Xeon).", "Together these used 1.9 vCPU-hours."]}}